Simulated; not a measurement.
{"material": "PbSnO₃/LaScO₃ on KTaO₃(001)", "family": "junctions of perovskite oxides", "design": {"substrate": "KTaO3", "face": "001", "first": "PbSnO3", "second": "LaScO3"}, "junction": "PbSnO₃/LaScO₃ on KTaO₃(001)", "structure": "perovskite", "substrate": "KTaO₃", "face": "(001)", "method": {"program": "dft", "version": "0.2.0 for most permittivities and relaxations of superlattices", "settings": "PAW at 520 eV. Each layer is relaxed in r²SCAN as a strained bulk crystal. Its band edges are those of a dielectric-dependent hybrid, which is PBE0 with its share of exact exchange set once to the inverse of the layer's electronic permittivity in r²SCAN. r²SCAN adds the shifts from a finer k-mesh and from spin–orbit coupling. The potentials at the atoms of an r²SCAN superlattice line up the two layers, whose middles are held while the interfaces relax, and the barriers are the mean of its two interfaces'."}, "check_against_measurements": {"summary": "The barrier for holes was compared with five measured junctions (Schafranek et al., 2011; Treske et al., 2015; Baniecki et al., 2017; Kim et al., 2019; Hoffmann et al., 2026), which are too few for a verdict. Two of the five are photoemission values that their authors think 0.3 and 0.4 eV too small, and two more junctions were left out since laboratories disagree. Its mean error was 0.58 eV in a value, more than the measured values' mean size of 0.34 eV, and 0.43 eV in a change between two junctions, which beats predicting no change (0.73 eV) only through one of the five. Two barriers calculated as 1.1 eV were measured as 0.16 and 0.30 eV, and one calculated as −0.54 eV as 0.15 eV. HSE06, which hadn't been chosen beforehand, did better on the same five, with 0.37 eV in a value and 0.16 eV in a change. The barrier for electrons did worse than predicting no change, with a mean error of 1.2 eV on six junctions, whose values were derived from valence offsets and gaps, or from tunnelling fits that their authors call underestimates (Kim et al., 2017 and 2019; Cho et al., 2021). Alloys and the gaps are unchecked.", "properties": {"barrier for holes": {"bar": "missed, with too few cases, an error in a change of 0.43 eV, against a bar of 0.35 and 0.73 for predicting no change, and an error in a value of 0.58 eV, against a bar of 0.17", "least_change_taken_as_resolved": "0.75 eV"}}, "failed": {"barrier for electrons": "an error in a change of 0.83 eV, against a bar of 0.13 and 0.27 for predicting no change"}}, "warnings": "An alloy is one small ordered cell, the interfaces are undoped, and the atoms don't vibrate. Whether a layer could be grown, or would relax its strain, separate or take another structure, is untested. Each bulk layer keeps a centre of inversion, so a ferroelectric is calculated unpolarised. The superlattice's free planes can polarise. In five junctions with a titanate, barring their moves in the plane changed the r²SCAN line-up by up to 0.05 eV. Relaxed in the DFT code's r²SCAN, eleven alloys' lattice constants lay from 0.1% below to 0.8% above the interpolated ones, so an alloy's strains can be out by that much. Two B cations in equal amounts are in rock-salt order, whose gap may be far from a random alloy's. The layers share an AO plane at one interface and a BO₂ plane at the other, and the barriers are the mean of the two. Those planes leave no charge even where the cations' valences differ, so any electron gas is left out.", "definitions": "The barrier for electrons is the second layer's conduction edge less the first's, and that for holes is the first's valence edge less the second's. Of the four methods, the last is the result, and the only one that the check against measurements speaks of. The substrate only sets the lattice in the plane. Strain is positive under tension, against a lattice that in an alloy is interpolated linearly between calculated ones.", "barriers_from_the_first_layer_into_the_second_eV": {"r²SCAN": {"electrons": 2.036, "holes": 0.074}, "HSE06": {"electrons": 2.521, "holes": 0.251}, "dielectric-dependent hybrid": {"electrons": 2.602, "holes": 0.403}, "that hybrid with spin–orbit coupling": {"electrons": 2.633, "holes": 0.384}}, "calculated_alignment": "straddling (type I)", "layers": [{"material": "PbSnO₃", "is_an_ordered_model_of_an_alloy": false, "strains_along_the_cell_vectors_in_the_plane_percent": [-2.01, -2.01], "principal_strains_in_the_plane_percent": [-2.01, -2.01], "strain_along_the_growth_percent": 2.45, "mean_bonds_A": {"Sn–O": 2.056}, "mean_B_O_B_angles_degrees": {"in the plane": 157.0, "across the plane": 168.1}, "electronic_permittivity_r2scan": 5.57, "share_of_exact_exchange": 0.18, "orbitals_of_the_edges_r2scan": {"valence": {"O 2p": 0.755, "Pb 6s": 0.226, "Pb 6p": 0.008}, "conduction": {"O 2s": 0.135, "O 2p": 0.243, "Sn 5s": 0.579, "Pb 6s": 0.041}}, "gap_eV": {"r²SCAN": 2.37, "HSE06": 3.043, "dielectric-dependent hybrid": 3.196, "that hybrid with spin–orbit coupling": 3.183}, "structure_before_relaxing_A": {"symbols": ["O", "O", "O", "O", "O", "O", "O", "O", "O", "O", "O", "O", "Sn", "Sn", "Sn", "Sn", "Pb", "Pb", "Pb", "Pb"], "cell": [[5.643, 0.0, 0.0], [0.0, 5.643, 0.0], [0.0, 0.0, 8.244038]], "positions": [[1.269675, 1.551825, -0.206112], [4.091175, 1.269675, 0.206112], [1.551825, 4.373325, -0.206112], [4.373325, 4.091175, 0.206112], [0.282134, 0.0, 2.061009], [2.539366, 2.8215, 2.061009], [1.551825, 1.269675, 4.328131], [4.373325, 1.551825, 3.915906], [1.269675, 4.091175, 4.328131], [4.091175, 4.373325, 3.915906], [-0.282134, 0.0, 6.183028], [3.103634, 2.8215, 6.183028], [0.0, 0.0, 0.0], [2.8215, 2.8215, 0.0], [0.0, 0.0, 4.122019], [2.8215, 2.8215, 4.122019], [2.8215, 0.0, 2.061009], [0.0, 2.8215, 2.061009], [2.8215, 0.0, 6.183028], [0.0, 2.8215, 6.183028]]}, "structure_after_relaxing_A": {"symbols": ["O", "O", "O", "O", "O", "O", "O", "O", "O", "O", "O", "O", "Sn", "Sn", "Sn", "Sn", "Pb", "Pb", "Pb", "Pb"], "cell": [[5.643, 0.0, 0.0], [0.0, 5.643, 0.0], [0.0, -0.065002, 8.343797]], "positions": [[1.131389, 1.623586, 8.243473], [3.952889, 1.132911, 0.100324], [1.690111, 4.445086, 8.243473], [4.511611, 3.954411, 0.100324], [0.217048, -0.016251, 2.085949], [2.604452, 2.805249, 2.085949], [1.690111, 1.10041, 4.272222], [4.511611, 1.656087, 4.071575], [1.131389, 3.92191, 4.272222], [3.952889, 4.477587, 4.071575], [5.425952, -0.048752, 6.257847], [3.038548, 2.772748, 6.257847], [-0.0, -0.0, 0.0], [2.8215, 2.8215, 0.0], [0.0, -0.032501, 4.171898], [2.8215, 2.788999, 4.171898], [2.759022, -0.016251, 2.085949], [0.062478, 2.805249, 2.085949], [2.883978, -0.048752, 6.257847], [-0.062478, 2.772748, 6.257847]]}}, {"material": "LaScO₃", "is_an_ordered_model_of_an_alloy": false, "strains_along_the_cell_vectors_in_the_plane_percent": [-1.57, -1.57], "principal_strains_in_the_plane_percent": [-1.57, -1.57], "strain_along_the_growth_percent": 1.23, "mean_bonds_A": {"Sc–O": 2.09}, "mean_B_O_B_angles_degrees": {"in the plane": 148.6, "across the plane": 149.7}, "electronic_permittivity_r2scan": 4.65, "share_of_exact_exchange": 0.215, "orbitals_of_the_edges_r2scan": {"valence": {"O 2p": 0.959, "La 5p": 0.011, "La 5d": 0.019, "La 4f": 0.006}, "conduction": {"O 2p": 0.025, "Sc 3d": 0.631, "La 5d": 0.108, "La 4f": 0.235}}, "gap_eV": {"r²SCAN": 4.479, "HSE06": 5.815, "dielectric-dependent hybrid": 6.201, "that hybrid with spin–orbit coupling": 6.2}, "structure_before_relaxing_A": {"symbols": ["O", "O", "O", "O", "O", "O", "O", "O", "O", "O", "O", "O", "Sc", "Sc", "Sc", "Sc", "La", "La", "La", "La"], "cell": [[5.643, 0.0, 0.0], [0.0, 5.643, 0.0], [0.0, 0.0, 8.184333]], "positions": [[1.269675, 1.551825, -0.204626], [4.091175, 1.269675, 0.204626], [1.551825, 4.373325, -0.204626], [4.373325, 4.091175, 0.204626], [0.282126, 0.0, 2.046083], [2.539374, 2.8215, 2.046083], [1.269675, 1.551825, 4.296792], [4.091175, 1.269675, 3.887541], [1.551825, 4.373325, 4.296792], [4.373325, 4.091175, 3.887541], [-0.282126, 0.0, 6.13825], [3.103626, 2.8215, 6.13825], [0.0, 0.0, 0.0], [2.8215, 2.8215, 0.0], [0.0, 0.0, 4.092167], [2.8215, 2.8215, 4.092167], [2.8215, 0.0, 2.046083], [0.0, 2.8215, 2.046083], [2.8215, 0.0, 6.13825], [0.0, 2.8215, 6.13825]]}, "structure_after_relaxing_A": {"symbols": ["O", "O", "O", "O", "O", "O", "O", "O", "O", "O", "O", "O", "Sc", "Sc", "Sc", "Sc", "La", "La", "La", "La"], "cell": [[5.643, 0.0, 0.0], [0.0, 5.643, 0.0], [0.0, 0.0, 8.206752]], "positions": [[1.155121, 1.67032, 7.780902], [3.976621, 1.15118, 0.42585], [1.666379, 4.49182, 7.780902], [4.487879, 3.97268, 0.42585], [0.534611, 0.151679, 2.051688], [2.286889, 2.973179, 2.051688], [1.155121, 1.67032, 4.529226], [3.976621, 1.15118, 3.677526], [1.666379, 4.49182, 4.529226], [4.487879, 3.97268, 3.677526], [5.108389, -0.151679, 6.155064], [3.356111, 2.669821, 6.155064], [0.0, 0.0, 0.0], [2.8215, 2.8215, 0.0], [0.0, 0.0, 4.103376], [2.8215, 2.8215, 4.103376], [2.881325, -0.216637, 2.051688], [-0.059825, 2.604863, 2.051688], [2.761675, 0.216637, 6.155064], [0.059825, 3.038137, 6.155064]]}}], "superlattice": {"thicknesses_A": {"LaScO₃": 22.6, "PbSnO₃": 27.1}, "atoms_held": [1, 3, 6, 8, 11, 14, 17, 20, 23, 26, 29, 31, 34, 36, 39, 42, 45, 48, 51, 53, 56, 59, 63, 66, 70, 73, 76, 79, 82, 85, 89, 92, 95, 98, 102, 105, 108, 111, 115, 118], "structure_before_relaxing_A": {"symbols": ["O", "O", "O", "O", "O", "O", "O", "O", "O", "O", "O", "O", "O", "O", "O", "O", "O", "O", "O", "O", "O", "O", "O", "O", "O", "O", "O", "O", "O", "O", "O", "O", "O", "Sc", "Sc", "Sc", "Sc", "Sc", "Sc", "Sc", "Sc", "Sc", "Sc", "Sc", "La", "La", "La", "La", "La", "La", "La", "La", "La", "La", "La", "O", "O", "O", "O", "O", "O", "O", "O", "O", "O", "O", "O", "O", "O", "O", "O", "O", "O", "O", "O", "O", "O", "O", "O", "O", "O", "O", "O", "O", "O", "O", "O", "O", "O", "O", "O", "O", "O", "O", "Sn", "Sn", "Sn", "Sn", "Sn", "Sn", "Sn", "Sn", "Sn", "Sn", "Sn", "Sn", "Sn", "Pb", "Pb", "Pb", "Pb", "Pb", "Pb", "Pb", "Pb", "Pb", "Pb", "Pb", "Pb", "Pb"], "cell": [[5.643, 0.0, 0.0], [0.0, 5.643, 0.0], [0.0, -0.211256, 49.685908]], "positions": [[1.155121, 1.459064, 49.260058], [1.155121, 1.67032, 7.780902], [1.155121, 1.67032, 15.987654], [3.976621, 1.15118, 8.632602], [3.976621, 1.15118, 16.839354], [1.666379, 4.280564, 49.260058], [1.666379, 4.49182, 7.780902], [1.666379, 4.49182, 15.987654], [4.487879, 3.97268, 8.632602], [4.487879, 3.97268, 16.839354], [0.534611, 0.151679, 2.051688], [0.534611, 0.151679, 10.25844], [0.534611, 0.151679, 18.465192], [2.286889, 2.973179, 2.051688], [2.286889, 2.973179, 10.25844], [2.286889, 2.973179, 18.465192], [1.155121, 1.67032, 4.529226], [1.155121, 1.67032, 12.735978], [1.155121, 1.67032, 20.94273], [3.976621, 1.15118, 3.677526], [3.976621, 1.15118, 11.884278], [3.976621, 1.15118, 20.09103], [1.666379, 4.49182, 4.529226], [1.666379, 4.49182, 12.735978], [1.666379, 4.49182, 20.94273], [4.487879, 3.97268, 3.677526], [4.487879, 3.97268, 11.884278], [4.487879, 3.97268, 20.09103], [5.108389, 5.491321, 6.155064], [5.108389, 5.491321, 14.361816], [3.356111, 2.669821, 6.155064], [3.356111, 2.669821, 14.361816], [3.356111, 2.669821, 22.568568], [-0.0, -0.0, -0.0], [-0.0, -0.0, 8.206752], [-0.0, -0.0, 16.413504], [2.8215, 2.8215, 8.206752], [2.8215, 2.8215, 16.413504], [-0.0, -0.0, 4.103376], [-0.0, -0.0, 12.310128], [-0.0, -0.0, 20.51688], [2.8215, 2.8215, 4.103376], [2.8215, 2.8215, 12.310128], [2.8215, 2.8215, 20.51688], [2.881325, 5.426363, 2.051688], [2.881325, 5.426363, 10.25844], [2.881325, 5.426363, 18.465192], [5.583175, 2.604863, 2.051688], [5.583175, 2.604863, 10.25844], [5.583175, 2.604863, 18.465192], [2.761675, 0.216637, 6.155064], [2.761675, 0.216637, 14.361816], [0.059825, 3.038137, 6.155064], [0.059825, 3.038137, 14.361816], [0.059825, 3.038137, 22.568568], [1.131389, 1.672338, 24.554194], [1.131389, 1.607336, 32.89799], [1.131389, 1.542334, 41.241788], [3.952889, 1.116661, 24.754842], [3.952889, 1.051659, 33.098638], [3.952889, 0.986657, 41.442436], [3.952889, 1.132911, 0.100324], [1.690111, 4.493838, 24.554194], [1.690111, 4.428836, 32.89799], [1.690111, 4.363834, 41.241788], [4.511611, 3.938161, 24.754842], [4.511611, 3.873159, 33.098638], [4.511611, 3.808157, 41.442436], [4.511611, 3.954411, 0.100324], [0.217048, -0.032501, 26.740466], [0.217048, -0.097503, 35.084264], [0.217048, -0.162505, 43.42806], [2.604452, 2.788999, 26.740466], [2.604452, 2.723997, 35.084264], [2.604452, 2.658995, 43.42806], [1.690111, 1.08416, 28.92674], [1.690111, 1.019158, 37.270536], [1.690111, 0.954156, 45.614334], [4.511611, 1.639837, 28.726092], [4.511611, 1.574835, 37.06989], [4.511611, 1.509833, 45.413686], [1.131389, 3.90566, 28.92674], [1.131389, 3.840658, 37.270536], [1.131389, 3.775656, 45.614334], [3.952889, 4.461337, 28.726092], [3.952889, 4.396335, 37.06989], [3.952889, 4.331333, 45.413686], [5.425952, -0.0, 22.568568], [5.425952, -0.065002, 30.912364], [5.425952, -0.130004, 39.256162], [5.425952, -0.195006, 47.599958], [3.038548, 2.756498, 30.912364], [3.038548, 2.691496, 39.256162], [3.038548, 2.626494, 47.599958], [-0.0, -0.01625, 24.654518], [-0.0, -0.081252, 32.998314], [-0.0, -0.146254, 41.342112], [2.8215, 2.80525, 24.654518], [2.8215, 2.740248, 32.998314], [2.8215, 2.675246, 41.342112], [2.8215, 2.8215, 0.0], [-0.0, -0.048751, 28.826416], [-0.0, -0.113753, 37.170212], [-0.0, -0.178755, 45.51401], [2.8215, 2.772749, 28.826416], [2.8215, 2.707747, 37.170212], [2.8215, 2.642745, 45.51401], [2.759022, -0.032501, 26.740466], [2.759022, -0.097503, 35.084264], [2.759022, -0.162505, 43.42806], [0.062478, 2.788999, 26.740466], [0.062478, 2.723997, 35.084264], [0.062478, 2.658995, 43.42806], [2.883978, -0.0, 22.568568], [2.883978, -0.065002, 30.912364], [2.883978, -0.130004, 39.256162], [2.883978, -0.195006, 47.599958], [5.580522, 2.756498, 30.912364], [5.580522, 2.691496, 39.256162], [5.580522, 2.626494, 47.599958]]}, "structure_after_relaxing_A": {"symbols": ["O", "O", "O", "O", "O", "O", "O", "O", "O", "O", "O", "O", "O", "O", "O", "O", "O", "O", "O", "O", "O", "O", "O", "O", "O", "O", "O", "O", "O", "O", "O", "O", "O", "Sc", "Sc", "Sc", "Sc", "Sc", "Sc", "Sc", "Sc", "Sc", "Sc", "Sc", "La", "La", "La", "La", "La", "La", "La", "La", "La", "La", "La", "O", "O", "O", "O", "O", "O", "O", "O", "O", "O", "O", "O", "O", "O", "O", "O", "O", "O", "O", "O", "O", "O", "O", "O", "O", "O", "O", "O", "O", "O", "O", "O", "O", "O", "O", "O", "O", "O", "O", "Sn", "Sn", "Sn", "Sn", "Sn", "Sn", "Sn", "Sn", "Sn", "Sn", "Sn", "Sn", "Sn", "Pb", "Pb", "Pb", "Pb", "Pb", "Pb", "Pb", "Pb", "Pb", "Pb", "Pb", "Pb", "Pb"], "cell": [[5.643, 0.0, 0.0], [0.0, 5.643, 0.0], [0.0, -0.211256, 49.685908]], "positions": [[1.115345, 1.512118, 49.530922], [1.155121, 1.67032, 7.780902], [1.151833, 1.672948, 15.988377], [3.976621, 1.15118, 8.632602], [3.968554, 1.143949, 16.834332], [1.718919, 4.313555, 49.516367], [1.666379, 4.49182, 7.780902], [1.667725, 4.494207, 15.992596], [4.487879, 3.97268, 8.632602], [4.488133, 3.973026, 16.847238], [0.463147, 0.125756, 2.06211], [0.534611, 0.151679, 10.25844], [0.517536, 0.146784, 18.463997], [2.343172, 2.934972, 2.063894], [2.286889, 2.973179, 10.25844], [2.312586, 2.963895, 18.463657], [1.139837, 1.681746, 4.507828], [1.155121, 1.67032, 12.735978], [1.04269, 1.771638, 20.826517], [3.957745, 1.139297, 3.700285], [3.976621, 1.15118, 11.884278], [3.96829, 1.151565, 20.081534], [1.676954, 4.504005, 4.503544], [1.666379, 4.49182, 12.735978], [1.652784, 4.483302, 20.828226], [4.497051, 3.955584, 3.706478], [4.487879, 3.97268, 11.884278], [4.495181, 3.960504, 20.192092], [5.108696, 5.488748, 6.159943], [5.108389, 5.491321, 14.361816], [3.350651, 2.668459, 6.159243], [3.356111, 2.669821, 14.361816], [3.251015, 2.815979, 22.621862], [0.030671, -0.028057, -0.034131], [0.0, 0.0, 8.206752], [-0.005963, 0.003516, 16.413382], [2.8215, 2.8215, 8.206752], [2.825521, 2.818157, 16.413978], [-0.017612, -0.004426, 4.106702], [0.0, 0.0, 12.310128], [0.012217, 0.016496, 20.5064], [2.832074, 2.822547, 4.122086], [2.8215, 2.8215, 12.310128], [2.798998, 2.788782, 20.514731], [2.836904, 5.450059, 2.054424], [2.881325, 5.426363, 10.25844], [2.869421, 5.416047, 18.466083], [5.586563, 2.598195, 2.057477], [5.583175, 2.604863, 10.25844], [5.588517, 2.616053, 18.490196], [2.760299, 0.214009, 6.154331], [2.761675, 0.216637, 14.361816], [0.05782, 3.036687, 6.154874], [0.059825, 3.038137, 14.361816], [0.042284, 3.031494, 22.515468], [1.135144, 1.697931, 24.401905], [1.131389, 1.607336, 32.89799], [1.134138, 1.542261, 41.259311], [4.013637, 1.189236, 24.970885], [3.952889, 1.051659, 33.098638], [3.961407, 0.993178, 41.451476], [3.999876, 1.227893, 0.411828], [1.599494, 4.413193, 24.323196], [1.690111, 4.428836, 32.89799], [1.689742, 4.363839, 41.212062], [4.514143, 3.967808, 24.853065], [4.511611, 3.873159, 33.098638], [4.513266, 3.810073, 41.427194], [4.412444, 4.0146, 0.407198], [0.297373, -0.094204, 26.73446], [0.217048, -0.097503, 35.084264], [0.221799, -0.24808, 43.430908], [2.550815, 2.88416, 26.731773], [2.604452, 2.723997, 35.084264], [2.60277, 2.757717, 43.421591], [1.702316, 1.081326, 28.916435], [1.690111, 1.019158, 37.270536], [1.678053, 0.974561, 45.617625], [4.485285, 1.610097, 28.667977], [4.511611, 1.574835, 37.06989], [4.512142, 1.521644, 45.327173], [1.147864, 3.917775, 28.998344], [1.131389, 3.840658, 37.270536], [1.161421, 3.801349, 45.674837], [3.97793, 4.445645, 28.718151], [3.952889, 4.396335, 37.06989], [3.931879, 4.347178, 45.415166], [5.309256, -0.094857, 22.623693], [5.424251, -0.001253, 30.908427], [5.425952, -0.130004, 39.256162], [5.37392, -0.048749, 47.560852], [3.045005, 2.690427, 30.909538], [3.038548, 2.691496, 39.256162], [3.108149, 2.593998, 47.602369], [-0.012513, 0.020532, 24.661095], [0.0, -0.081252, 32.998314], [0.00318, -0.143745, 41.342388], [2.852576, 2.814958, 24.651807], [2.8215, 2.740248, 32.998314], [2.822802, 2.675139, 41.341079], [2.790342, 2.814764, -0.009623], [0.017295, -0.048837, 28.820868], [0.0, -0.113753, 37.170212], [-0.014125, -0.179762, 45.516657], [2.815298, 2.776638, 28.818556], [2.8215, 2.707747, 37.170212], [2.833416, 2.640811, 45.508648], [2.803851, -0.054627, 26.799674], [2.759022, -0.097503, 35.084264], [2.759795, -0.203177, 43.432137], [0.030451, 2.816718, 26.71412], [0.062478, 2.723997, 35.084264], [0.062381, 2.698633, 43.408287], [2.798681, 0.055127, 22.485775], [2.884536, -0.031113, 30.914479], [2.883978, -0.130004, 39.256162], [2.848376, -0.230239, 47.555969], [5.581136, 2.729579, 30.923229], [5.580522, 2.691496, 39.256162], [5.618979, 2.500675, 47.587417]]}}, "run_times": ["r²SCAN relaxation of a strained layer in the DFT code, 4 runs (20 atoms): 27 to 74 s each on 16 vCPUs (AMD EPYC, Intel Xeon).", "r²SCAN bands and permittivity of a strained layer in the DFT code, 2 runs (20 atoms): 78 to 118 s each on 16 vCPUs (AMD EPYC, Intel Xeon).", "r²SCAN, HSE06, dielectric-dependent hybrid and spin–orbit levels of a strained layer in the DFT code, 2 runs (20 atoms): 104 to 152 s each on 16 vCPUs (AMD EPYC).", "r²SCAN relaxation of the superlattice (120 atoms): 320 s on 16 vCPUs (AMD EPYC)."]}